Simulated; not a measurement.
{"formula": "CsTl2Sc3F12", "space_group": "R-3m", "property": "orbital make-up of the electronic states", "method": {"name": "r²SCAN, with Löwdin's projections of the states", "program": "our DFT code", "known_error": "In our tests on 61 crystals, our DFT code and VASP agreed within 0.05 eV on a centre and 1 point on a share nine times in ten, but another choice of orbitals often changes a share by 10 to 60% of itself, and typically moves a centre by 0.1 eV, or by 0.3 for an early metal's d and 0.7 for a metal's p."}, "notes": ["Our DFT code projects the states on free atoms' orbitals, made orthogonal by Löwdin's method, and our own script averages over energy, so counts and shares are approximate.", "A shell's centre is the mean energy of the middle 80% of its filled states, over all its element's atoms, and its marks are the means around their 10% and 90% points. Its count includes its share of the bonds, so a formally empty shell has one too.", "What a shell has below the lowest energy that is counted, as in the 2s bands of N, O and F, is left out, so its count can be short.", "Energies are from the valence-band top, and states are counted down to −12 eV, or −17 for Cs 5p and Tl 6s. A shell may have gaps between its marks, so its centre is a mean and needn't be a level. Weight in a distant band can pull a mark far out, and the centre too.", "The shares of the highest filled and the lowest empty state are means over any states that are degenerate with them. Those within 0.3 eV can differ, since a flatter band nearby can outweigh that state.", "The rest of the states lies in shells that aren't named, such as most elements' outer s, or in no orbital, as between the atoms. Most metals' empty p shells aren't projected on, so their neighbours' counts and shares take in part of that weight.", "The empty d shell of Cs isn't projected on, so the other atoms' shares take in part of that weight.", "The d shell of Sc is wide enough to take in part of the neighbours' states, so its weight in the filled states can be too high.", "These states are calculated without spin–orbit coupling, which would split Cs 5p and Tl 6p.", "The remaining notes are on the crystal's structure and ground state.", "The gap of a halide in r²SCAN is typically 25 to 35% too narrow, by our tests.", "With spin–orbit coupling a gap in r²SCAN is usually too narrow, so it needn't be nearer the real one than the gap without."], "values": {"filled_shells": {"Cs 5p": {"electrons_per_atom": 5.9, "centre_eV": -4.99, "lower_mark_eV": -5.3, "upper_mark_eV": -2.9}, "Tl 6s": {"electrons_per_atom": 1.9, "centre_eV": -1.4, "lower_mark_eV": -4.0, "upper_mark_eV": -0.1}, "Tl 6p": {"electrons_per_atom": 0.4, "centre_eV": -1.91, "lower_mark_eV": -3.9, "upper_mark_eV": -0.2}, "Sc 3d": {"electrons_per_atom": 1.0, "centre_eV": -3.34, "lower_mark_eV": -4.3, "upper_mark_eV": -1.9}, "F 2p": {"electrons_per_atom": 5.6, "centre_eV": -2.52, "lower_mark_eV": -3.9, "upper_mark_eV": -1.5}}, "shares_within_0.3_eV_of_the_valence_band_top_percent": {"Tl 6s": 57, "F 2p": 33, "Tl 6p": 6, "Sc 3d": 1, "the rest": 2}, "shares_within_0.3_eV_of_the_conduction_band_bottom_percent": {"Sc 3d": 62, "Tl 6p": 29, "F 2p": 4, "the rest": 5}, "shares_of_the_highest_filled_state_percent": {"Tl 6s": 60, "F 2p": 33, "Tl 6p": 7, "the rest": 1}, "shares_of_the_lowest_empty_state_percent": {"Sc 3d": 92, "Tl 6p": 4, "F 2p": 3, "the rest": 1}}, "structure": {"cell": {"a": 7.797, "c": 19.421}, "sites": [["Cs", "3a", 0, 0, 0], ["Tl", "6c", 0, 0, 0.3557], ["Sc", "9d", 0.5, 0, 0.5], ["F", "18h", 0.1209, 0.8791, 0.1481], ["F", "18h", 0.1343, 0.8657, 0.734]], "relaxed_in": "r²SCAN", "starting_structure": "a calculated one from the Alexandria database"}, "ground_state": {"method": "r²SCAN", "program": "our DFT code", "energy_above_hull_meV_per_atom": 16, "magnetic_order": "none"}, "notes_on_the_results": {"notes": ["The highest energy at which Cs 5p holds most of the states is −5.03 eV, and the next band begins 0.55 eV above that."]}, "run_times": {"this_property": ["Our DFT code, r²SCAN single point with density of states (18 atoms, 4×4×4 k-mesh, 9×9×9 k-mesh for the density of states): 29 s on 16 vCPUs (Intel Xeon)."]}}